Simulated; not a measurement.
{"formula": "BaYCuTe3", "space_group": "P2_1/m", "property": "spin–orbit splittings at the band edges", "method": {"name": "r²SCAN with spin–orbit coupling", "program": "dft", "known_error": "In our tests on 11 semiconductors with no atom heavier than tellurium, r²SCAN's split-off energies were typically 5% under the measured ones (in Carrier and Wei, arXiv:cond-mat/0403409), while its gaps are usually too narrow, and its spin splittings have had only one test against measurement (Sakano et al., arXiv:1205.3005)."}, "notes": ["The bands, and so the gap, were made self-consistent with spin–orbit coupling, with no atom moved.", "The crystal has an inversion, which with time reversal keeps every level twofold, so no band's spins are split.", "The remaining notes are on the crystal's structure and ground state.", "r²SCAN+rVV10 puts Cu's and Ag's filled d levels too high, so such a compound's gap is typically 0.6 to 1.1 eV too narrow, and can close."], "caution": "Some of these results are doubtful; see the notes after them.", "structure": {"cell": {"a": 9.337, "b": 4.401, "c": 9.774, "beta": 105.12}, "sites": [["Ba", "2e", 0.1903, 0.25, 0.2473], ["Y", "2e", 0.6745, 0.25, 0.1576], ["Cu", "2e", 0.0759, 0.25, 0.5827], ["Te", "2e", 0.1054, 0.25, 0.8641], ["Te", "2e", 0.5521, 0.25, 0.8295], ["Te", "2e", 0.7847, 0.25, 0.4759]], "relaxed_in": "r²SCAN+rVV10", "starting_structure": "a calculated one from the Alexandria database"}, "values": {"r²SCAN_gap_without_the_coupling_eV": 0.58, "r²SCAN_gap_with_the_coupling_eV": 0.5, "valence_top_at": "Γ", "conduction_bottom_at": "Γ", "valence_spin_splitting_meV": 0, "valence_spin_splitting_coefficient_α_eV_Å": 0, "conduction_spin_splitting_meV": 0, "conduction_spin_splitting_coefficient_α_eV_Å": 0}, "ground_state": {"method": "r²SCAN+rVV10", "program": "dft", "energy_above_hull_meV_per_atom": 27, "magnetic_order": "none"}, "notes_on_the_results": {"notes": ["Without the coupling, the valence edge at Γ has three levels within 552 meV. With it, the second pair of levels there lies 273 meV lower than the first, and the third 716 meV lower. The closest fit to one threefold level has a split-off energy of 405 meV. That doesn't count as a value, since levels so far apart may be unrelated, and fit by chance.", "Without the coupling, the conduction edge isn't a threefold level that lies clear of the other bands, so it gets no split-off energy.", "The remaining notes are on the crystal's structure and ground state.", "The crystal lies 27 meV per atom above another structure of this formula, a measured one (COD 1522271) in space group Cmcm."]}, "run_times": {"this_property": ["r²SCAN single point, 2 runs (12 atoms): 12 s (30 k-points) and 23 s (100 k-points) on 4 vCPUs (AMD EPYC).", "r²SCAN single point with band energies (12 atoms, 60 k-points, bands at 124 k-points): 14 s on 16 vCPUs (AMD EPYC).", "r²SCAN single point with band energies (12 atoms, 60 k-points, bands at 15 k-points): 18 s on 4 vCPUs (AMD EPYC).", "r²SCAN+SOC single point with band energies (12 atoms, 36 k-points, with a search for the band edges over many further k-points): 25 s on 16 vCPUs (AMD EPYC).", "Together these used 14 vCPU-minutes."]}}